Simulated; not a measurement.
{"formula": "C2H6N10", "space_group": "P-1", "property": "relaxed structure and formation energy", "method": {"name": "r²SCAN+rVV10", "program": "dft", "known_error": "On molecular and organic crystals with hydrogen in our tests, none with a Hubbard U, it put 14 formation energies 0.1 eV per atom below their measured enthalpies, and made volumes 5% too small, on average. Its competing phases and elements may have used any of our builds. Put on one zero, their energies agreed within 0.13 meV per atom in nine of ten, but about one magnetic run in fifty ended in another state."}, "notes": ["The hull is built from a list of measured and predicted phases of these elements, in the same method. Most of those were relaxed by a learned potential and then loosely by DFT, which in a few left the potential's cell as it was.", "The formation energy leaves out zero-point energy, which matters with so much hydrogen, and in our tests those of compounds rich in N–H bonds lay 0.06 to 0.19 eV per atom below their measured enthalpies.", "The cohesive energy is relative to free atoms, and not to free molecules.", "An organic compound can lie far above the hull and still keep, since its bonds change only over high barriers.", "The groups are judged by their atoms' distances, and leave out bonds to metals.", "A label such as C1 counts that element's sites, in the structure's order.", "The formation energy is relative to graphite, H₂ molecules and N₂ molecules.", "Our list of phases has no other structure of this formula, so none was compared.", "In a crystal of molecules, the gap in r²SCAN+rVV10 was typically 35 to 45% narrower than by G₀W₀ in our tests."], "values": {"formation_energy_eV_per_atom": 0.092, "energy_above_hull_meV_per_atom": 287, "cohesive_energy_eV_per_atom": 4.21, "band_gap_eV": 4.57, "gap_is_direct": false, "least_direct_gap_eV": 4.59, "density_g_per_cm3": 1.7, "volume_Å3_per_atom": 9.21, "magnetic_order": "none", "covalent_groups_of_non_metals_per_formula_unit": {"C2H6N5": 1, "N5": 1}, "dimensions_of_bonding": 0, "is_polar": false, "nearest_neighbours_Å": {"H–N": 1.02, "C–H": 1.08, "C–N": 1.29, "N–N": 1.31}, "neighbours": {"C1": "3 N (1 at 1.31, 1 at 1.34 and 1 at 1.36 Å)", "C2": "1 H at 1.08 Å and 2 N at 1.29 and 1.38 Å (N–C–N 111°)", "H1": "1 N at 1.03 Å, facing 1 N at 2.07 Å (N–H···N 142°)", "H2": "1 C at 1.08 Å", "H3 and H6": "1 N at 1.02 Å, facing 1 N at 1.93 to 2.00 Å (N–H···N 151 to 161°)", "H4 and H5": "1 N at 1.02 Å, facing 1 N at 2.42 to 2.49 Å (N–H···N 131 to 134°)", "N1": "2 C at 1.36 and 1.38 Å and 1 N at 1.39 Å", "N2, N3, N4, N5 and N7": "2 N at 1.31 to 1.32 Å (108° apart)", "N6": "1 H at 1.03 Å, 1 C at 1.34 Å and 1 N at 1.37 Å (C–N–N 112°)", "N8": "2 H at 1.02 Å (121° apart) and 1 C at 1.31 Å", "N9": "2 H at 1.02 Å (110° apart) and 1 N at 1.39 Å", "N10": "1 C at 1.29 Å and 1 N at 1.37 Å (C–N–N 105°)"}, "lowest_mixture_of_other_formulas": [{"formula": "C3H6N6", "space_group": "P2_1/c", "share_of_atoms": 0.556, "formation_energy_eV_per_atom": -0.23}, {"formula": "N2", "space_group": "P4_2/mnm", "share_of_atoms": 0.296, "formation_energy_eV_per_atom": -0.047, "structure_is_from": "the Materials Project"}, {"formula": "NH3", "space_group": "P2_13", "share_of_atoms": 0.148, "formation_energy_eV_per_atom": -0.365, "structure_is_from": "the Materials Project"}], "energy_above_that_mixture_meV_per_atom": 287}, "measured": ["Measured at 150 K: a = 5.298 Å, b = 7.156 Å, c = 10.106 Å, α = 100.05°, β = 104.08° and γ = 104.09° (Xu et al., Journal of Materials Chemistry A, 2019; COD 7237645). The relaxed volume is 5.0% smaller. In the measured cell, the relaxed fractional coordinates put every atom but H within 0.08 Å of its measured place, and every H within 0.22 Å. A measured place of H is often rough, above all where it was found with X-rays, which hardly see H and put it too near the atom that it is bonded to.", "Measured: volume 9.70 Å³/atom (150 K, diffraction)."], "structure": {"cell": {"a": 5.157, "b": 7.071, "c": 9.94, "alpha": 102.67, "beta": 102.41, "gamma": 102.61}, "sites": [["C", "2i", 0.0851, 0.2402, 0.1645], ["C", "2i", 0.1705, 0.9144, 0.7195], ["H", "2i", 0.2501, 0.8661, 0.0253], ["H", "2i", 0.2291, 0.9662, 0.6333], ["H", "2i", 0.2683, 0.3747, 0.0359], ["H", "2i", 0.2787, 0.3749, 0.4915], ["H", "2i", 0.3831, 0.1703, 0.4406], ["H", "2i", 0.4769, 0.4163, 0.2123], ["N", "2i", 0.0876, 0.2057, 0.2939], ["N", "2i", 0.0863, 0.6988, 0.3844], ["N", "2i", 0.0999, 0.3593, 0.8393], ["N", "2i", 0.1357, 0.4049, 0.7217], ["N", "2i", 0.1433, 0.7725, 0.1937], ["N", "2i", 0.1689, 0.8594, 0.9202], ["N", "2i", 0.2594, 0.8091, 0.3323], ["N", "2i", 0.2938, 0.3504, 0.1349], ["N", "2i", 0.323, 0.2856, 0.4094], ["N", "2i", 0.3294, 0.956, 0.8482]], "relaxed_in": "r²SCAN+rVV10", "before_relaxation": {"source": "a measured one from the Crystallography Open Database", "space_group": "P-1", "cell": {"a": 5.298, "b": 7.156, "c": 10.106, "alpha": 100.05, "beta": 104.08, "gamma": 104.09}, "sites": [["C", "2i", 0.0822, 0.2438, 0.1638], ["C", "2i", 0.1741, 0.9082, 0.7228], ["H", "2i", 0.2217, 0.8602, 0.0115], ["H", "2i", 0.2288, 0.953, 0.6481], ["H", "2i", 0.2753, 0.366, 0.049], ["H", "2i", 0.276, 0.354, 0.481], ["H", "2i", 0.367, 0.195, 0.438], ["H", "2i", 0.4463, 0.4107, 0.2022], ["N", "2i", 0.082, 0.2121, 0.2917], ["N", "2i", 0.0864, 0.7095, 0.3864], ["N", "2i", 0.0974, 0.3525, 0.835], ["N", "2i", 0.1334, 0.3958, 0.7186], ["N", "2i", 0.1445, 0.7808, 0.1973], ["N", "2i", 0.1671, 0.8559, 0.9213], ["N", "2i", 0.2584, 0.8191, 0.3345], ["N", "2i", 0.2909, 0.352, 0.1352], ["N", "2i", 0.3171, 0.2943, 0.4083], ["N", "2i", 0.3305, 0.9523, 0.8504]]}}, "notes_on_the_results": {"notes": ["DFT reaches this structure both by itself and after a learned potential has taken the relaxation's first steps. No distortion of lower symmetry was looked for, except any that an order of spins or orbitals brings, so the crystal may be unstable against one.", "Its volume ends 5% smaller than in the measured structure from which it began. The calculation leaves out thermal and zero-point expansion.", "The strongest bonds, judged by their lengths, form separate C₂H₆N₅ and N₅ groups, and the shortest contact between those is H–N at 1.93 Å. Between atoms other than H it is N–N at 2.89 Å.", "The relaxed crystal is itself among the listed phases, and the Materials Project or the COD lists a sample in its space group.", "No moments survive from a start with parallel spins.", "The band gap is indirect, from Γ to the zone-boundary point k = (0.5, 0, −0.5). The least direct gap lies at the zone-boundary point k = (0, 0.5, −0.5). Here k is in the reciprocal axes of the conventional cell."]}, "run_times": {"relaxation_and_ground_state": ["The learned potential PET-MAD, first guess at the structure, which DFT may not use (36 atoms): 20 s on 4 vCPUs (Intel Xeon).", "r²SCAN+rVV10 single point, 2 runs (36 atoms, 30 k-points, spin-polarised): 7 to 10 s each on 16 vCPUs (AMD EPYC).", "r²SCAN+rVV10 relaxation, 3 runs (36 atoms): from 19 s (24 k-points, 8 steps) to 91 s (30 k-points, 15 steps) on 4 vCPUs, summing to 2.7 min.", "r²SCAN+rVV10 relaxation (36 atoms, 140 k-points, 2 steps): 14 s on 16 vCPUs (AMD EPYC).", "r²SCAN+rVV10 single point with band energies, 2 runs (36 atoms, 36 k-points): 9 s (bands at 115 k-points) and 11 s (bands at 74 k-points) on 16 vCPUs (AMD EPYC).", "r²SCAN+rVV10 single point with band energies (36 atoms, 36 k-points, bands at 15 k-points): 17 s on 4 vCPUs (Intel Xeon 6975P-C).", "Together these used 27 vCPU-minutes."]}}